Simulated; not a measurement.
{"formula": "Rb2CuTaSe4", "space_group": "Fddd", "property": "lattice thermal conductivity", "of": {"temperature_K": 300}, "method": {"name": "the phonons' Boltzmann equation with three-phonon, four-phonon and isotope scattering, and wave-like tunnelling between branches, on forces from r²SCAN+rVV10", "program": "The DFT code, phono3py 4.13 and FourPhonon 1.3, with our own scripts for the force constants", "known_error": "In our test of r²SCAN near 300 K on 7 crystals with such strongly damped phonons, it was typically a factor of 1.4 from the measured value, and mostly too low."}, "notes": ["The conductivity is a mean over directions, for the perfect lattice as it is at 0 K, whether or not that survives to this temperature.", "The force constants were fitted to the forces in 86 randomly displaced supercells, with Born charges found by perturbation theory with r²SCAN.", "The strongest bonds set the cubic forces' share, which says little of a loosely held atom.", "The carriers' medians are weighted by the heat that each mode carries, and that of the free path needn't be the product of the other two. These medians follow whichever modes still carry the heat, so more scattering can raise them.", "The carriers' speed along a direction is only its part that way, and the figures that name no direction are of the mean.", "Branches are counted from the lowest at each wavevector.", "The phonons' mesh has 540 wavevectors, and a listed mode's share of the heat is that of all its equivalent wavevectors together. The modes nearest Γ also stand for the longer waves that the mesh misses, so their shares, and those of the lowest frequencies, depend on the mesh. The four-phonon rates are sampled at random, so the lifetime and share of a mode that is scattered mostly that way can be far off.", "Tunnelling between branches is in the conductivity, and is left out of the shares of the heat and of the medians.", "Wavevectors q are in the reciprocal axes of the conventional cell.", "The values leave out spin–orbit coupling.", "The remaining notes are on the crystal's structure and ground state.", "r²SCAN+rVV10 puts Cu's and Ag's filled d levels too high, so such a compound's gap is typically 0.6 to 1.1 eV too narrow, and can close."], "caution": "Some of these results are doubtful; see the notes after them.", "structure": {"origin_choice": 2, "cell": {"a": 5.737, "b": 13.816, "c": 24.436}, "sites": [["Rb", "16g", 0.125, 0.125, 0.4457], ["Cu", "8a", 0.125, 0.125, 0.125], ["Ta", "8b", 0.125, 0.125, 0.625], ["Se", "32h", 0.1198, 0.2747, 0.9314]], "relaxed_in": "r²SCAN+rVV10", "starting_structure": "a measured one from the Crystallography Open Database"}, "values": {"conductivity_W_per_m_K": 0.74, "conductivity_by_axis_W_per_m_K": {"a": 1.3, "b": 0.57, "c": 0.36}, "isotopically_pure_conductivity_W_per_m_K": 0.75, "conductivity_in_100_nm_grains_W_per_m_K": 0.62, "conductivity_by_axis_within_one_100_nm_grain_W_per_m_K": {"a": 1.1, "b": 0.43, "c": 0.28}, "frequency_below_which_heat_is_carried_in_100_nm_grains_cm-1": {"50%": 32, "90%": 83}, "percent_of_heat_by_the_lowest_three_branches_in_100_nm_grains": 44, "lattice_thermal_diffusivity_mm2_per_s": 0.57, "isochoric_heat_capacity_MJ_per_m3_K": 1.31, "heat_carriers": {"median_free_path_nm": 11, "median_speed_km_per_s": 1.4, "median_lifetime_ps": 7.2, "percent_of_heat_capacity_that_carries_half_the_heat": 1.3}, "heat_carriers_along_the_best_direction": {"median_speed_km_per_s": 1.3, "median_lifetime_ps": 4.6, "percent_of_heat_capacity_that_carries_half_the_heat": 1.4}, "heat_carriers_along_the_worst_direction": {"median_speed_km_per_s": 0.9, "median_lifetime_ps": 19, "percent_of_heat_capacity_that_carries_half_the_heat": 0.12}, "frequency_below_which_heat_is_carried_cm-1": {"50%": 28, "90%": 74}, "percent_of_heat_by_frequency_cm-1": {"0 to 20": 31, "20 to 40": 37, "40 to 60": 18, "60 to 80": 5, "80 to 100": 3, "100 to 120": 2, "over 120": 3}, "percent_of_heat_by_branch": {"1": 21, "2": 15, "3": 15, "4": 11, "5": 7, "6": 3, "7 to 48": 28}, "modes_that_carry_the_most_heat": [{"branch": 3, "at": "q = (0, 1/5, 0)", "equivalent_wavevectors": 2, "frequency_cm-1": 11, "speed_km_per_s": 2.3, "lifetime_ps": 88, "percent_of_heat": 3.8}, {"branch": 3, "at": "q = (1/9, 0, 0)", "equivalent_wavevectors": 2, "frequency_cm-1": 24, "speed_km_per_s": 3.6, "lifetime_ps": 16, "percent_of_heat": 2.5}, {"branch": 4, "at": "q = (1/9, 1/5, 1/3)", "equivalent_wavevectors": 8, "frequency_cm-1": 28, "speed_km_per_s": 2.9, "lifetime_ps": 9.3, "percent_of_heat": 2.3}, {"branch": 4, "at": "q = (1/9, 1/5, 0)", "equivalent_wavevectors": 4, "frequency_cm-1": 27, "speed_km_per_s": 3.4, "lifetime_ps": 10, "percent_of_heat": 2.0}, {"branch": 3, "at": "q = (0, 0, 1/3)", "equivalent_wavevectors": 2, "frequency_cm-1": 12, "speed_km_per_s": 2.5, "lifetime_ps": 35, "percent_of_heat": 1.6}, {"branch": 1, "at": "q = (0, 1/5, 1/3)", "equivalent_wavevectors": 4, "frequency_cm-1": 9, "speed_km_per_s": 1.4, "lifetime_ps": 55, "percent_of_heat": 1.5}, {"branch": 3, "at": "q = (0, 1/5, 1/3)", "equivalent_wavevectors": 4, "frequency_cm-1": 14, "speed_km_per_s": 2.0, "lifetime_ps": 28, "percent_of_heat": 1.5}, {"branch": 1, "at": "q = (1/9, 0, 1/3)", "equivalent_wavevectors": 4, "frequency_cm-1": 12, "speed_km_per_s": 1.9, "lifetime_ps": 22, "percent_of_heat": 1.4}], "heat_capacity_weighted_anharmonic_linewidth_percent_of_frequency": 4.2, "that_linewidth_without_four_phonon_scattering_percent": 2.3, "cubic_forces_at_classical_thermal_displacements_percent_of_harmonic": 21, "four_phonon_percent_of_heat_carrying_phonons_scattering": 15, "tunnelling_percent_of_conductivity": 14}, "ground_state": {"method": "r²SCAN+rVV10", "program": "dft", "energy_above_hull_meV_per_atom": 0, "magnetic_order": "none"}, "notes_on_the_results": {"notes": ["The conductivity would be 19% higher without four-phonon scattering, and 1% higher in the relaxation-time approximation.", "Our own correction for the longest sound waves, which phono3py's mesh samples poorly, gives 9% of the conductivity.", "The grains' walls are taken to scatter every phonon. The conductivity in grains includes 0.10 W/(m K) of tunnelling, which was calculated again with the walls' scattering added to the modes' widths. The values by axis within one grain include tunnelling.", "Tunnelling isn't calculated again for the mean values without four-phonon scattering and with one isotope of each element, but is held at 0.10 W/(m K).", "By the fitted force constants, the lowest optical mode at Γ is 22 cm⁻¹, with 46% of its kinetic energy on Se, 26% on Ta, 17% on Rb and 11% on Cu; and the lowest mode of the waves that double the cell, at the zone-boundary point q = (0, 0, 1), is 9 cm⁻¹, with 44% of its kinetic energy on Se, 25% on Ta and 21% on Rb. Under 40 cm⁻¹ the fit can be off by tens of cm⁻¹, and can hide a weak instability. A mode can be low because its atoms are heavy, so these shares needn't show which atom is held most loosely.", "At 300 K its phonons are strongly damped. Heat then also shifts their frequencies, which is left out, and can change the value by a third or more.", "A separate calculation of its harmonic spectrum, by frozen waves, found no imaginary mode at its own wavevectors."]}, "run_times": {"this_property": ["Drawing of randomly displaced supercells: 3 s on 4 vCPUs (AMD EPYC).", "r²SCAN+rVV10 single point, 90 runs: from 13 s (48 atoms, 6 k-points) to 67 s (80 atoms, 12 k-points) on 16 vCPUs (AMD EPYC), summing to 43 min.", "r²SCAN DFPT permittivity and Born charges with their ground state (16 atoms, 40 k-points, further k-points of its own for the field's response): 22 s on 16 vCPUs (AMD EPYC).", "phono3py and FourPhonon, phonon Boltzmann transport with three-phonon scattering and randomly sampled four-phonon processes, after a fit of force constants to given forces (16 atoms, 540 three-phonon q-points): 4.8 min on 16 vCPUs (Intel Xeon).", "Together these used 13 vCPU-hours."]}}